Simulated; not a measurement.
{"formula": "Co2NiGe", "space_group": "P4/mmm", "property": "relaxed structure and formation energy", "method": {"name": "r²SCAN", "program": "dft", "known_error": "On magnetic metals in our tests, it missed measured formation enthalpies by 0.08 eV per atom and volumes by 2% on average. Its competing phases and elements may have used any of our builds. Put on one zero, their energies agreed within 0.13 meV per atom in nine of ten, but about one magnetic run in fifty ended in another state."}, "notes": ["A learned potential took the relaxation's first steps, and DFT finished it. No distortion of lower symmetry was looked for, except any that an order of spins or orbitals brings, so the crystal may be unstable against one.", "The hull is built from a list of measured and predicted phases of these elements, in the same method. Most of those were relaxed by a learned potential and then loosely by DFT, which in a few left the potential's cell as it was.", "In our tests the cohesive energies of 22 transition metals missed by 0.4 eV per atom on average, and a compound carries its elements' errors in proportion.", "The states at the Fermi level are averaged over about 0.1 eV.", "The formation energy is relative to ferromagnetic fcc Co (lower in r²SCAN than its usual form), ferromagnetic fcc Ni and diamond Ge.", "r²SCAN puts the magnetic metals Cr, Fe and Co too low in energy beside many of their compounds, so one that has been made can seem unstable, most of all where that element is among its competing phases. In our tests, the formation energies of CoSb, Co₂P, Zr₂Co, HfCo₂, FeGe, FeSi and Cr₃Si lay about 0.1 to 0.2 eV per atom above measured ones, but those of Pt's alloys with Cr or Fe (CrPt₃, FePt, FePt₃ and Fe₃Pt) lay about as far below.", "r²SCAN can give a metal moments that are too large, or that the real one lacks, and can choose the wrong order."], "values": {"formation_energy_eV_per_atom": -0.074, "energy_above_hull_meV_per_atom": 57, "cohesive_energy_eV_per_atom": 4.57, "band_gap_eV": 0.0, "states_at_fermi_level_per_eV_per_atom": 0.34, "unenhanced_sommerfeld_coefficient_mJ_per_K2_per_mol_of_atoms": 0.81, "density_g_per_cm3": 9.08, "volume_Å3_per_atom": 11.39, "magnetic_order": "antiferromagnetic", "kind_of_order_is_decided_in_this_method": true, "net_moment_μB_per_formula_unit": 0.0, "dimensions_of_bonding": 3, "is_polar": false, "nearest_neighbours_Å": {"Co–Co": 2.46, "Ni–Ge": 2.46}, "neighbours": {"Co": "4 Co at 2.46 Å, 4 Ni at 2.56 Å and 4 Ge at 2.56 Å [cuboctahedron]", "Ni": "4 Ge at 2.46 Å and 8 Co at 2.56 Å [cuboctahedron]", "Ge": "4 Ni at 2.46 Å and 8 Co at 2.56 Å [cuboctahedron]"}, "shortest_distances_of_other_pairs_Å": {"Ni–Ni": 3.48, "Ge–Ge": 3.48}, "lowest_mixture_of_other_formulas": [{"formula": "NiGe", "space_group": "Pnma", "share_of_atoms": 0.5, "formation_energy_eV_per_atom": -0.263, "structure_is_from": "the Materials Project"}, {"formula": "Co", "share_of_atoms": 0.5}], "energy_above_that_mixture_meV_per_atom": 57}, "structure": {"cell": {"a": 3.483, "c": 3.757}, "sites": [["Co", "2e", 0, 0.5, 0.5], ["Ni", "1a", 0, 0, 0], ["Ge", "1c", 0.5, 0.5, 0]], "relaxed_in": "r²SCAN", "before_relaxation": {"source": "a calculated one from the Alexandria database", "space_group": "P4/mmm", "cell": {"a": 3.576, "c": 3.566}, "sites": [["Co", "2e", 0, 0.5, 0.5], ["Ni", "1a", 0, 0, 0], ["Ge", "1c", 0.5, 0.5, 0]]}}, "notes_on_the_results": {"notes": ["Another structure of this formula, one built by analogy with a form of Co₂FeGe, in space group Fm-3m, lies 38 meV per atom above the crystal."]}, "run_times": {"relaxation_and_ground_state": ["The learned potential PET-OMat, first guess at the structure, which DFT may not use (4 atoms): 8 s on 4 vCPUs (AMD EPYC).", "r²SCAN single point, 14 runs: from 6 s (4 atoms, 896 k-points, light settings) to 41 s (16 atoms, 224 k-points, spin-polarised, light settings) on 4 vCPUs (Intel Xeon), summing to 5.0 min.", "r²SCAN relaxation, 2 runs (4 atoms, spin-polarised): 20 s (810 k-points, 4 steps) and 29 s (864 k-points, 6 steps) on 4 vCPUs (Intel Xeon).", "r²SCAN relaxation, 3 runs (spin-polarised): from 14 s (4 atoms, 4,608 k-points, 5 steps) to 19 s (8 atoms, 432 k-points, 6 steps) on 16 vCPUs (Intel Xeon), summing to 51 s.", "r²SCAN single point with band energies (8 atoms, 968 k-points, bands at 234 k-points, spin-polarised): 26 s on 16 vCPUs (Intel Xeon).", "Together these used 44 vCPU-minutes."]}}